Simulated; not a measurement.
{"fragment": "cyclo[C(O)CCHCHCHCHCHCH]", "formula": "C8H6O", "face": "Cu(111)", "about": "Part of a network of reactions for the thermal atomic layer deposition of Cu on itself. The slab was cut from the crystal at rev-vdW-DF2's lattice (a = 3.608 Å), and is 6.2 Å thick, with its lowest 50% of atoms held. In rev-vdW-DF2's tests of this slab with Cl, CO and an adatom, a finer k-mesh than the energies' moved an energy of adsorption by up to 0.02 eV (1.4%), a wider cell (where the site was the same) by 0.03 eV (2.2%), and more held layers by 0.04 eV (3.0%), where the percentages are of those energies' mean size.", "method": "Plane-wave PAW DFT. rev-vdW-DF2 made the structures and vibrations, from starts that learned potentials proposed, and r²SCAN+rVV10, optB88-vdW and RPBE are single points on those structures. optB88-vdW is close kin to rev-vdW-DF2, so their agreement shows little, and RPBE has no dispersion, so it binds large fragments too weakly. A star marks what is adsorbed. Each fragment is alone in its cell on a clean face, where a film that grows is crowded and rough. Energies are electronic, with no zero-point energy unless they say so. The slab is Cu64, with its lowest 32 atoms held, in a cell of 0.90 nm² by 25 Å, with a dipole correction. Its k-mesh is 2×2 shifted for structures and 4×4 shifted for energies, which are extrapolated from a Gaussian smearing of 0.2 eV. Each energy had a search for lower electronic states. rev-vdW-DF2's also tested for a magnet, and the other methods have spin only where it found one. Free molecules and solids were relaxed in rev-vdW-DF2 too, in cells and meshes of their own, and each method has one cutoff for them and the slab. Atoms count as bonded within 1.22 times the sum of their covalent radii plus 0.1 Å, and hollows of different stacking aren't told apart. Wavenumbers are with the slab held still, so by the reduced mass the stretch of a bond to one of its atoms is too low, by up to about half where that atom is much the lighter.", "search": "The learned potential PET-MAD relaxed 112 starts, which were made by docking it at random sites. It then tried 96 changes to the lowest. Another learned potential relaxed 144 more starts. DFT relaxed 5 of the proposed structures.", "known_errors": ["Against 9 binding energies of H, O and small molecules on Ru, Rh and Ir, derived from measurements, the mean absolute error was 0.33 eV (29% of the mean size) in rev-vdW-DF2, 0.49 (43%) in r²SCAN+rVV10, 0.33 (29%) in optB88-vdW and 0.29 (25%) in RPBE. In rev-vdW-DF2, all of them were too strong. RPBE's error is mostly that of NH₃ and two alkanes, which it binds too weakly or not at all. In rev-vdW-DF2, 7 differences between them of over 0.2 eV (0.61 on average) were 25% off, and 100% had the right sign. So rev-vdW-DF2 missed our pass mark (0.2 eV and 25%, with differences under 50% off and 85% right in sign). Trends between faces are barely tested. No measured case had a halogen, a precursor or a large ligand, or was on Mo or a compound.", "A random 75 early fragments were searched again, about three times as hard and from another seed. In rev-vdW-DF2 that found a state over 0.1 eV lower (3% of a mean formation energy) in 6 of them, by at most 0.8 eV. The larger ones among them had had about 50 to 65 starts on PET-MAD, where later ones have 112."], "first_starts_that_became_something_else_on_PET-MAD": {"[O][C]1[CH][CH][CH]2[CH][CH][CH][C]12*": 5, "[O][C]1[CH][CH]2[CH][CH][CH][CH][C]12*": 3, "[O][C]1[C]2[CH][CH][CH][CH][CH][CH]12*": 3, "[O][C]1[C][CH][CH]2[CH][CH][CH][CH]12*": 2, "others": 5}, "formation_energy_eV": {"reaction": "H2O(g) + 8 CH4(g) → cyclo[C(O)CCHCHCHCHCHCH]* + 14 H2(g)", "rev-vdW-DF2": 10.74, "r²SCAN+rVV10": 11.49, "optB88-vdW": 10.61, "RPBE": 13.73, "range": "3.12 eV, 27% of their mean size (0.88 eV without RPBE)", "signs": "agree"}, "in_rev-vdW-DF2": {"bonded": "O to 2 Cu; C to 1 Cu (×5); C to 2 Cu", "bonds_to_the_slab_Å": {"O1–Cu(s)": [2.02, 2.15], "C2–Cu(s)": [2.31], "C3–Cu(s)": [2.01, 2.11], "C4–Cu(s)": [2.24], "C6–Cu(s)": [2.29], "C8–Cu(s)": [2.25], "C10–Cu(s)": [2.36]}, "own_bonds_Å": {"O1–C2": 1.34, "C2–C3": 1.4, "C3–C4": 1.46, "C4–C6": 1.39, "C6–C8": 1.45, "C8–C10": 1.4, "C10–C12": 1.45, "C2–C14": 1.47, "C12–C14": 1.36}, "bader_charge_e": -0.98, "bader_charges_e": {"O1": -1.09, "C2": 0.56, "C3": -0.32, "C4": -0.07, "C6": -0.08, "C8": -0.1, "C10": -0.07, "C12": -0.01, "C14": -0.02}, "work_function_eV": {"clean": 5.02, "with_it": 4.25}, "d_band_centre_of_the_bonded_atoms_when_clean_eV": -2.44, "largest_move_of_a_slab_atom_Å": 0.16, "wavenumbers_cm-1": "70 79 97 143 181 193 217 270 302 303 359 395 490 505 596 630 703 732 755 784 802 853 867 892 921 942 961 1088 1144 1179 1239 1262 1357 1377 1413 1420 1439 1476 1563 2991 3006 3019 3033 3036 3058", "poses_and_their_eV_above_it_on_the_structures_mesh": [["O to 2 Cu; C to 1 Cu (×5); C to 2 Cu", 0.0], ["O to 1 Cu; C to 1 Cu (×4); C to 2 Cu", 0.41], ["O to 1 Cu; C to 1 Cu (×5); C to 2 Cu", 0.44]], "structure_Å": "O1 0.00 0.00 1.63; C2 1.05 0.71 2.09; C3 1.33 1.99 1.61; C4 2.28 2.93 2.20; H5 1.84 3.87 2.56; C6 3.67 2.85 2.32; H7 4.17 3.76 2.67; C8 4.54 1.71 2.19; H9 5.61 1.97 2.20; C10 4.29 0.35 2.47; H11 5.21 -0.25 2.55; C12 3.16 -0.27 3.11; H13 3.47 -1.10 3.76; C14 1.81 -0.05 3.08; H15 1.19 -0.71 3.69; Cu(s) 0.48 -1.40 0.07; Cu(s) -0.88 0.82 0.01; Cu(s) 1.85 0.83 -0.07; Cu(s) 0.43 2.99 0.12; Cu(s) 3.09 3.12 0.12; Cu(s) 4.37 0.78 0.15"}, "run_times": ["a search for a fragment's poses with the learned potential PET-MAD (79 atoms): 1,666 s on 16 vCPUs (Intel Xeon).", "relaxations with a learned potential, and not DFT (79 atoms): 38 s on one shared H100.", "rev-vdW-DF2 relaxation of a slab, 6 runs (64 to 79 atoms): 33 to 596 s each on 16 vCPUs (AMD EPYC, Intel Xeon).", "rev-vdW-DF2 single point on a slab, with a search for lower electronic states, 3 runs (64 to 79 atoms): 22 to 1,182 s each on 16 vCPUs (AMD EPYC, Intel Xeon).", "r²SCAN+rVV10 single point on a slab, with a search for lower electronic states, 2 runs (64 to 79 atoms): 210 to 250 s each on 16 vCPUs (AMD EPYC).", "optB88-vdW single point on a slab, with a search for lower electronic states, 2 runs (64 to 79 atoms): 73 to 89 s each on 16 vCPUs (AMD EPYC, Intel Xeon).", "RPBE single point on a slab, with a search for lower electronic states, 2 runs (64 to 79 atoms): 50 to 89 s each on 16 vCPUs (AMD EPYC, Intel Xeon).", "rev-vdW-DF2 force constants of an adsorbate by finite differences in the DFT code, 3 runs (79 atoms): 617 to 2,480 s each on 16 vCPUs (AMD EPYC, Intel Xeon)."]}